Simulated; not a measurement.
{"formula": "CrCl3", "space_group": "C2/m", "property": "the paramagnet's gap, local moment and mass enhancement, from its frontier d bands alone", "method": {"name": "DMFT on the frontier bands, starting from the crystal as relaxed in r²SCAN+U+rVV10 (U = 1 eV on Cr)", "program": "w2dynamics 1.1.5; Quantum ESPRESSO 7.5; our DFT code; TRIQS 4.0.2", "settings": {"bands": "r2scan", "kelvin": 600}, "run_in": "r²SCAN+DMFT on the frontier bands at 600 K", "by_quantity": ["band gap: r²SCAN+DMFT on the frontier bands at 600 K, paramagnetic"], "in_general": "Dynamical mean-field theory, by quantum Monte Carlo without magnetic order, on only the r²SCAN d bands at the Fermi level, which must stand apart. U and J come from the constrained RPA, raised by 15% (PBEsol's by 30%) where only some d orbitals count. Only density–density terms are kept. Correlations between atoms, spin–orbit coupling and other bands, which may narrow a gap, are left out. Quantum ESPRESSO gives the bands, our DFT code U and J, w2dynamics the impurity's solution, and TRIQS the lattice sums. Our own scripts choose the bands, run the loop, fit the self-energy, and derive gaps, masses and γ.", "caveats": ["The gap is found from a self-energy that is continued from imaginary frequencies, so gaps that differ by under about 0.4 eV may differ only by noise.", "Whether and by how much the calculated U and J are raised was chosen here to suit measured gaps and heat capacities, perhaps including this crystal's.", "An early structure has it in P3₂12. This is the accepted one at room temperature, in C2/m."]}, "caution": "Some of these results are doubtful; see the notes after them.", "values": {"paramagnet's_state_by_DMFT_on_the_frontier_bands_(insulator_semimetal_bad_metal_damped_metal_or_Fermi_liquid)": "insulator", "paramagnet's_gap_by_DMFT_on_the_frontier_bands_in_eV": 5.1, "gap_clear_of_the_other_bands_in_DMFT_on_the_frontier_bands": false, "mass_enhancement_by_DMFT_on_the_frontier_bands": null, "electronic_heat_capacity_coefficient_γ_by_DMFT_on_the_frontier_bands_per_formula_unit_in_mJ/(mol_K²)": null, "paramagnet's_lasting_local_moment_along_one_axis_by_DMFT_on_the_frontier_bands_in_μB": 3.0, "instantaneous_local_moment_along_one_axis_by_DMFT_on_the_frontier_bands_in_μB": 3.0}, "structure": {"cell": {"a": 5.976, "b": 10.345, "c": 6.086, "beta": 108.55}, "sites": [["Cr", "4g", 0, 0.1666, 0], ["Cl", "4i", 0.2211, 0, 0.2331], ["Cl", "8j", 0.251, 0.3236, 0.2307]], "relaxed_in": "r²SCAN+U+rVV10 (U = 1 eV on Cr)", "starting_structure": "a calculated one from the Materials Project"}, "notes_on_the_results": {"notes": ["DMFT of the paramagnet at 600 K, by w2dynamics and TRIQS on Cr's t₂g bands alone, which in Quantum ESPRESSO's r²SCAN (with PBEsol's pseudopotentials) without spin are 0.73 eV wide and hold 3 electrons in three orbitals on each Cr. The constrained RPA, by our DFT code, gives 3.8 and 0.45 eV, which are raised by 15% to U = 4.4 and J = 0.51 eV, since it screens too much. That raise was chosen to suit known oxides, and near a Mott transition it decides whether there is a gap. Our DFT code gives the width as 0.68 eV, but the results rest on Quantum ESPRESSO's.", "The paramagnet is an insulator, with a gap of 5.1 eV, where the bands have none. That counts these bands alone. In r²SCAN the nearest others lie 2.2 eV below the Fermi level and 1.7 eV above it, so some may fall within the gap and narrow it.", "The number of electrons on each Cr fluctuates by ±0.07. Electrons in each orbital, lowest level first (x lies along a, and z at right angles to a and b): t₂g 1.00; t₂g 1.00; t₂g (dz²) 1.00. The bands have 1.02, 1.01 and 0.97. Two of the orbitals exchange electrons with the neighbours too seldom to be sampled, and take the free ion's self-energy (Hubbard-I).", "Its moment is 3.00 μB at any instant, as a root mean square along one axis, and 3.00 μB of that lasts rather than being screened. The states peak at roughly −2.7 and +2.7 eV from the middle of the gap. The gap is found from a self-energy that is continued from imaginary frequencies, so gaps that differ by under about 0.4 eV may differ only by noise."], "on_the_method": {"caveats": ["The paramagnet is an insulator, with a gap of 5.1 eV, where the bands have none. That counts these bands alone."]}}, "run_times": {"this_calculation": ["Quantum ESPRESSO, r²SCAN ground state and orbital-projected bands (8 atoms): 7.3 min on 16 vCPUs (AMD EPYC)."]}}